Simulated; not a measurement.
{"formula": "Ti2MnCo", "space_group": "P4/mmm", "property": "Bader charges", "method": {"name": "r²SCAN, with Bader's analysis of the density", "program": "our DFT code", "known_error": "In our tests on over 100 crystals, our DFT code's and VASP's mean charges of an element differed by 0.01 e in the median, and by about 0.3 e at most, in perchlorates, where our DFT code's match a calculation with all the electrons."}, "notes": ["A Bader charge is not an oxidation state: in a salt it's usually smaller, and in an alloy it also counts how the atoms share the space.", "Our own script averages the atoms' charges, and gives any maximum of the density on a bond between two like atoms of a non-metal or metalloid to those atoms.", "Electrons between the atoms, as in an electride, count as an atom's unless the density has a maximum there.", "The remaining notes are on the crystal's structure and ground state.", "r²SCAN can give a metal moments that are too large, or that the real one lacks, and can choose the wrong order."], "structure": {"cell": {"a": 2.972, "c": 5.895}, "sites": [["Ti", "2g", 0, 0, 0.2433], ["Mn", "1c", 0.5, 0.5, 0], ["Co", "1d", 0.5, 0.5, 0.5]], "relaxed_in": "r²SCAN", "starting_structure": "a calculated one from the Open Quantum Materials Database"}, "values": {"mean_charges_e": {"Ti": 1.24, "Mn": -1.18, "Co": -1.3}, "mean_basin_volumes_Å3": {"Ti": 9.8, "Mn": 15.9, "Co": 16.6}}, "ground_state": {"method": "r²SCAN", "program": "our DFT code", "energy_above_hull_meV_per_atom": 0, "magnetic_order": "antiferromagnetic"}, "run_times": {"this_property": ["Our DFT code, r²SCAN single point with Bader charges (16 atoms, 1,024 k-points, spin-polarised): 89 s on 16 vCPUs (AMD EPYC)."]}}